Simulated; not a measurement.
{"formula": "CuCd2GaSe4", "space_group": "I-42m", "property": "Seebeck coefficient against doping and temperature", "of": {"carriers": "holes"}, "method": {"name": "Boltzmann equation at a constant relaxation time, on HSE06's bands with spin–orbit coupling", "program": "The DFT code and BoltzTraP2 26.3.1", "known_error": "In our tests on 16 doped crystals with gaps under 1 eV in r²SCAN, it missed 66 measured coefficients by 20 μV/K in the median, and nine in ten by under 70. Our tests had bands that were fitted to HSE06's levels at fewer k-points."}, "notes": ["Each mass is that of one parabolic band with as many holes and the same conductivity or Seebeck coefficient.", "The values without an axis are for grains of all orientations side by side.", "While one sign of carrier conducts, the coefficient depends on how the relaxation time changes with energy, and not on its length. The second set of values has scattering in proportion to the density of states, which in doped crystals missed measurements by more, nearly always falling short, and sometimes had the wrong sign.", "Doping only moves the Fermi level in the static crystal's bands, which is crude at 10²¹ per cm³. Phonon drag and polarons are left out, and whether the crystal can be so doped or so heated isn't calculated.", "The remaining notes are on the crystal's structure and ground state.", "r²SCAN+rVV10 puts Cu's and Ag's filled d levels too high, so such a compound's gap is typically 0.6 to 1.1 eV too narrow, and can close."], "values": {"net_doping_per_cm3": [1e+18, 1e+19, 1e+20, 1e+21], "seebeck_coefficient_microvolt_per_K": {"300 K": [527, 331, 153, 56], "600 K": [636, 438, 249, 108], "900 K": [704, 508, 314, 149]}, "seebeck_coefficient_with_scattering_by_density_of_states_microvolt_per_K": {"300 K": [464, 270, 100, 17], "600 K": [560, 363, 174, 41], "900 K": [565, 422, 229, 71]}, "seebeck_coefficient_by_axis_microvolt_per_K": {"a": {"300 K": [526, 330, 152, 57], "600 K": [634, 436, 247, 108], "900 K": [703, 506, 313, 149]}, "c": {"300 K": [530, 334, 156, 56], "600 K": [639, 441, 252, 108], "900 K": [706, 509, 315, 148]}}, "conductivity_over_relaxation_time_1e18_per_ohm_m_s": {"300 K": [0.032, 0.32, 3.0, 24], "600 K": [0.028, 0.28, 2.7, 23], "900 K": [0.025, 0.25, 2.4, 22]}, "conductivity_over_relaxation_time_by_axis_1e18_per_ohm_m_s": {"a": {"300 K": [0.03, 0.3, 2.9, 22], "600 K": [0.027, 0.27, 2.6, 22], "900 K": [0.023, 0.23, 2.3, 20]}, "c": {"300 K": [0.034, 0.34, 3.3, 28], "600 K": [0.031, 0.31, 3.0, 26], "900 K": [0.028, 0.28, 2.8, 24]}}, "undoped_seebeck_coefficient_microvolt_per_K": {"900 K": -554}, "undoped_seebeck_coefficient_with_scattering_by_density_of_states_microvolt_per_K": {"900 K": -698}, "undoped_seebeck_coefficient_by_axis_microvolt_per_K": {"a": {"900 K": -569}, "c": {"900 K": -523}}, "undoped_conductivity_over_relaxation_time_1e18_per_ohm_m_s": {"900 K": 0.0021}, "undoped_conductivity_over_relaxation_time_by_axis_1e18_per_ohm_m_s": {"a": {"900 K": 0.0022}, "c": {"900 K": 0.0021}}, "undoped_carriers_of_each_sign_per_cm3": {"900 K": 9600000000000000.0}, "fermi_level_below_the_valence_band_top_eV": {"300 K": [-0.09, -0.03, 0.05, 0.22], "600 K": [-0.24, -0.12, 0.01, 0.2], "900 K": [-0.43, -0.25, -0.06, 0.17]}, "conductivity_mass_in_electron_masses": {"300 K": [0.89, 0.89, 0.93, 1.2], "600 K": [1.0, 1.0, 1.0, 1.2], "900 K": [1.1, 1.1, 1.1, 1.3]}, "seebeck_mass_in_electron_masses": {"300 K": [1.3, 1.3, 1.4, 1.9], "600 K": [1.5, 1.5, 1.6, 2.0], "900 K": [1.7, 1.7, 1.8, 2.0]}, "highest_power_factor_over_relaxation_time_1e10_W_per_m_K2_s": {"300 K": 7.7, "600 K": 27, "900 K": 48}, "doping_at_that_power_factor_per_cm3": {"300 K": 1e+21, "600 K": 1e+21, "900 K": 1e+21}, "seebeck_coefficient_at_that_power_factor_microvolt_per_K": {"300 K": 56, "600 K": 108, "900 K": 149}, "with_a_coefficient_of_at_least_100_microvolt_per_K": {"highest_power_factor_over_relaxation_time_1e10_W_per_m_K2_s": {"300 K": 7.3}, "doping_at_that_power_factor_per_cm3": {"300 K": 2e+20}, "seebeck_coefficient_at_that_power_factor_microvolt_per_K": {"300 K": 107}}, "gap_of_these_bands_eV": 1.29}, "structure": {"cell": {"a": 5.802, "c": 11.782}, "sites": [["Cu", "2a", 0, 0, 0], ["Cd", "4d", 0, 0.5, 0.25], ["Ga", "2b", 0, 0, 0.5], ["Se", "8i", 0.2499, 0.2499, 0.3895]], "relaxed_in": "r²SCAN+rVV10", "starting_structure": "a calculated one from the Materials Project"}, "ground_state": {"method": "r²SCAN+rVV10", "program": "dft", "energy_above_hull_meV_per_atom": 21, "magnetic_order": "none"}, "notes_on_the_results": {"notes": ["HSE06's levels were calculated at every k-point. A rough fit to them, from r²SCAN's bands, served only to choose the first of those k-points.", "The bands have a gap of 1.29 eV, against a gap of 0.56 eV in r²SCAN with spin–orbit coupling.", "Within 0.3 eV of their top, the valence bands have maxima at Γ (one valley, shared by 2 bands) and at Γ (one valley, 0.28 eV lower).", "The sums count the calculated bands' states within 1.2 eV of the band edges, with BoltzTraP2's limit on the Fermi function's argument (fd._FD_XMAX) set to 60. For the second set, our script finds the mean squared velocity at each energy in bins of 0.005 meV, on up to eight randomly shifted k-meshes.", "BoltzTraP2 interpolated the bands from 104 k-points that symmetry leaves distinct, and misses further points near the edges by about 1 meV. As a check, the sums were repeated with those further points in the interpolation, with other random shifts. That changes the given tables of Seebeck coefficients and conductivities by 1% or less, with a coefficient's size taken as at least 86 μV/K and at most 500.", "At 900 K and light doping, the undoped crystal's own electrons and holes shrink the second set's values. Those values then hang on the gap.", "The undoped values hang on the gap, and the coefficient above all on the assumption that electrons and holes have the same relaxation time. At 900 K they hold only for a perfect crystal, since a real one's defects can outnumber so few carriers. At 300 and 600 K so few carriers cross the gap that they aren't given.", "The highest power factor is sought among the dopings of 10¹⁷ to 10²¹ per cm³ that give the coefficient the carriers' own sign, and leave the Fermi level within 0.5 eV of the gap. At 300, 600 and 900 K it is still rising at one of those limits. At 300 K its coefficient is under 100 μV/K in size, so the carriers' own conduction of heat would leave a poor thermoelectric."]}, "run_times": {"this_property": ["r²SCAN single point, 2 runs (8 atoms): 9 s (75 k-points) and 17 s (200 k-points) on 4 vCPUs (AMD EPYC).", "r²SCAN single point with band energies, 2 runs (8 atoms, 147 k-points): 14 s (bands at 3 k-points) and 30 s (bands at 70 k-points) on 4 vCPUs (AMD EPYC).", "r²SCAN+SOC single point with band energies, 6 runs (8 atoms, 5×5×5 k-mesh): from 12 s (bands at 5 k-points) to 27 s (bands at 60 k-points) on 16 vCPUs (AMD EPYC), summing to 2.1 min.", "r²SCAN+SOC single point with band energies (8 atoms, 5×5×5 k-mesh, bands at 2 k-points): 36 s on 4 vCPUs (AMD EPYC).", "Gaussian-process model of a hybrid's correction to the bands, 4 runs: 1 to 2 s each on 4 vCPUs (AMD EPYC), summing to 5 s.", "HSE06+SOC single point with band energies, 4 runs (8 atoms, 16 k-points, light settings): from 2.7 min (bands at 12 k-points) to 23 min (bands at 138 k-points) on 16 vCPUs, summing to 33 min.", "BoltzTraP2, band interpolation and Boltzmann transport, 2 runs (8 atoms, 10 bands): 27 s (104 irreducible k-points) and 30 s (132 irreducible k-points) on 4 vCPUs (AMD EPYC).", "BoltzTraP2, band interpolation and search for valleys (8 atoms, 10 bands, 104 irreducible k-points): 14 s on 4 vCPUs (AMD EPYC).", "Together these used 9.6 vCPU-hours."]}}